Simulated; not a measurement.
{"formula": "C10H10OS", "space_group": "P-1", "property": "effective masses", "method": {"name": "r²SCAN+rVV10 without spin–orbit coupling or phonons, as the bare bands' conductivity masses, averaged over each edge's carriers at 300 K", "program": "The DFT code and BoltzTraP2 26.3.1"}, "notes": ["A carrier's mass is the harmonic mean over directions.", "The distance to the next band is the least at one k-point, among the states within 0.1 eV of the edge.", "A density-of-states mass gives the effective density of states at 300 K, and can lie under the conductivity mass where a band isn't parabolic.", "Coordinates of k are in the reciprocal axes of the conventional cell.", "The remaining notes are on the crystal's structure and ground state.", "In a crystal of molecules, the gap in r²SCAN+rVV10 was typically 35 to 45% narrower than by G₀W₀ in our tests."], "caution": "Some of these results are doubtful; see the notes after them.", "structure": {"cell": {"a": 6.618, "b": 7.764, "c": 8.409, "alpha": 92.55, "beta": 91.1, "gamma": 95.51}, "sites": [["C", "2i", 0.0205, 0.1345, 0.3315], ["C", "2i", 0.0696, -0.0004, 0.2296], ["C", "2i", 0.0817, 0.1303, 0.8205], ["C", "2i", 0.152, 0.7155, 0.0305], ["C", "2i", 0.1775, 0.8567, 0.6177], ["C", "2i", 0.2812, 0.1221, 0.771], ["C", "2i", 0.2888, 0.5202, 0.62], ["C", "2i", 0.3282, 0.9861, 0.6709], ["C", "2i", 0.4169, 0.3784, 0.1692], ["C", "2i", 0.4503, 0.5739, 0.7341], ["H", "2i", 0.1387, 0.234, 0.3716], ["H", "2i", 0.143, 0.5984, 0.954], ["H", "2i", 0.1474, 0.4778, 0.6781], ["H", "2i", 0.2065, 0.8266, 0.9625], ["H", "2i", 0.2244, 0.9965, 0.1911], ["H", "2i", 0.2543, 0.7019, 0.1317], ["H", "2i", 0.3288, 0.4114, 0.5435], ["H", "2i", 0.2973, 0.3392, 0.0841], ["H", "2i", 0.3965, 0.2247, 0.8102], ["H", "2i", 0.4827, 0.9805, 0.6321], ["O", "2i", 0.0498, 0.2696, 0.9164], ["S", "2i", 0.2379, 0.6894, 0.4822]], "relaxed_in": "r²SCAN+rVV10", "starting_structure": "a measured one from the Crystallography Open Database"}, "values": {"electron_mass_mₑ": 3.5, "electron_masses_by_direction_mₑ": {"at 6° from b": 2.1, "at 9° from c": 4.0, "at 11° from the normal to the bc plane": 8.1}, "electron_density_of_states_mass_mₑ": 4.8, "effective_density_of_conduction_states_at_300_K_per_cm3": 2.7e+20, "conduction_bottom_at": "near k = (0.29, 0.06, 0.22)", "distance_to_the_next_conduction_band_eV": 0.06, "hole_mass_mₑ": 15, "hole_masses_by_direction_mₑ": {"at 2° from [1−10]": 8.4, "normal to the ab plane": 16, "at 7° from [110]": 41}, "hole_density_of_states_mass_mₑ": 13, "effective_density_of_valence_states_at_300_K_per_cm3": 1.2e+21, "valence_top_at": "near k = (0.38, 0.08, −0.25)", "distance_to_the_next_valence_band_eV": 0.0}, "ground_state": {"method": "r²SCAN+rVV10", "program": "dft", "energy_above_hull_meV_per_atom": 273, "magnetic_order": "none"}, "notes_on_the_results": {"notes": ["HSE06 puts the valence top at zone-boundary point k = (0.5, −0.5, 0), so the holes' masses may differ from these.", "The remaining notes are on the crystal's structure and ground state.", "Its volume ends 8% smaller than in the measured structure from which it began. The calculation leaves out thermal and zero-point expansion."], "on_the_method": {"known_error": "We have no test on crystals of molecules or on bands as narrow as its electrons' and holes', whose masses depend strongly on the functional, and whose real carriers often hop as small polarons."}}, "run_times": {"this_property": ["r²SCAN+rVV10 single point with band energies, 6 runs (44 atoms, 24 k-points): from 7 s (bands at 2 k-points) to 42 s (bands at 320 k-points) on 16 vCPUs (Intel Xeon), summing to 2.7 min.", "BoltzTraP2, band interpolation and Boltzmann transport (44 atoms, 8 bands, 553 irreducible k-points): 5 s on 4 vCPUs (Intel Xeon).", "Together these used 44 vCPU-minutes."]}}